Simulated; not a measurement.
{"defect": "a vacancy of O", "place": "5.2 Å from the electrode's outer plane at interface 1, in the amorphous Al₂O₃", "stack": "amorphous Al₂O₃ between TaN(001) electrodes", "series": ["A vacancy of O, in a stack of amorphous Al₂O₃ between TaN(001) electrodes, by its depth"], "model": "The clean cell has 315 atoms and an area of 126 Å², with sides of 11.2 and 11.2 Å. It repeats the electrode and the oxide with no vacuum, so it's a shorted capacitor with two interfaces, whose outer planes of metal are 17.7 Å apart. The electrode is 5 atomic planes of stoichiometric rock-salt TaN(001). It has r²SCAN's lattice. The oxide has its exact formula, with no further oxygen for the electrode. So thin a glass lies partly in layers along the electrodes. The learned potential PET-MAD melted the oxide and cooled it over 19 ps to its bulk's density, with springs that kept the electrode whole and the layers from mixing. r²SCAN took one of 2 such stacks, in which less space charge was frozen than in the lowest, tried 14 local disturbances on it (none of the last round lowered it by over 0.06 eV), and relaxed its atoms and period. It is one model, and a real interface has many structures. A barrier comes from a straight line through the oxide's inner potentials, extended towards the metal, though in a glass they can bend. ", "method": "Plane-wave PAW DFT, with waves that fade out about a cutoff of 510 eV and end at 561, a shifted 2×2×1 k-mesh and 0.2 eV of Gaussian smearing, extrapolated to none. The meta-GGA r²SCAN and the screened hybrid HSE06 each relaxed all the atoms, and the meta-GGA LAK is a single point on r²SCAN's structures. Each functional's last run had a search for lower electronic states, and a free spin unless a note says otherwise. A hybrid gives the oxide the widest gap of these, and is the least suited to the metal. The learned potential PET-MAD relaxed 41 starts at this site. r²SCAN relaxed 4 of the resulting forms and the unrelaxed site, and then the lowest with its ions moved as for a higher and a lower charge. HSE06 began from r²SCAN's lowest, from any near rival of another charge, from the unrelaxed site, and with those moves if a level lay near the Fermi level. Before r²SCAN's lowest form was chosen, another learned potential relaxed 64 distortions of the best so far, and r²SCAN relaxed 2 of the new forms that it gave. The lattice is the clean stack's. Every formation energy includes r²SCAN's step to a 4×4×1 mesh, which is +0.02 eV. The oxide's band edges are its bulk's in the same functional, lined up by the potential at its inner atoms. A glass's lie in the tails of its bands. The cell is neutral, so any charge on the defect comes from the electrodes, whose Fermi level sets it. Every value is for this cell's 8.0 × 10¹³ defects per cm², with no correction to a lone defect. Inside the oxide that density favours smaller charges, lowers a positive defect's levels and raises a negative one's. No value has vibrations or temperature.", "known_errors": "Against 10 measured barriers for electrons, in stacks with stoichiometric interfaces, HSE06 was 1.34 eV off on average (42% of their size), mostly too low. That failed our check, as it did no better between like cases than predicting no change. Against 8 measured barriers for electrons, in stacks with oxidised interfaces, HSE06 was 0.80 eV off on average (25% of their size), mostly too low. That failed our check, as it did no better between like cases than predicting no change. A defect's shift of the barrier had the measured sign in 9 of 9 cases in HSE06, as a median over sites, though 7 of those medians were under 0.1 eV. No formation energy or size of a shift was checked. Where this model's barriers differ from a real gate's, a defect inside the oxide can take another charge there, and its energy differs by about its charge times that. In r²SCAN, doubling the cell's area (at one k-point) lowered the formation energies of charged defects inside the oxide by 0.07 to 0.21 eV in HfO₂ (four cases, averaging 3.5% of their mean size) and by 0.4 to 0.5 eV in SiO₂ (three, 23%). It moved two in amorphous Al₂O₃ by −0.1 and +0.7 eV, the second of which had rebuilt the small cell's glass, and two at an interface by up to 0.06 eV. A harder search, from other random starts, agreed within 0.02 eV in 22 of 23 sampled cases, and lowered one O vacancy in a glass by 1.4 eV (23%). Both used only PET-MAD. Further starts from another learned potential lowered 5 of 50 cases by over 0.1 eV, by a median of 0.4 eV (19%) and up to 4.8, and the method says whether this case had those. No search annealed, so a lower form can still be missed, above all in a glass.", "notes": ["In HSE06 the bonding also changed over 5 Å from the defect (N80–Ta110), which is particular to this model, and the bands' shifts include that dipole.", "The clean oxide has filled states of its own in its gap, 1.7 eV under the Fermi level in r²SCAN.", "In HSE06 the program warned that some Bader basins are unstable, as they can be in a metal, so those atoms' charges are less sure."], "conventions": "A formation energy exchanges atoms with O₂ molecules. Edges and peaks count from the Fermi level, and the near atoms' places from the defect, with z rising through the oxide from interface 1 to 2. The barrier runs from the Fermi level to the oxide's conduction edge, and HSE06's is for its own relaxed stack. The bands' shift fades towards a far electrode because the two are shorted. A peak is one in the density of Kohn–Sham states on the oxide's atoms near the defect, between −5 and +2.8 eV, and isn't a charge transition level. An orbital of both spins that lay wholly on those atoms would count as two states. The defect's charge state counts from the clean site, and is inferred from the count of electrons, the spin and the electrode's gain of Bader electrons, where those agree. Other charge states are given if they were found within 0.7 eV in r²SCAN, or 0.35 in HSE06. The electrode's gain is a tenth to four fifths of the charge, since the oxide's polarisation offsets part of it, and its outer layer can take part. The energy of moving this site's O atom elsewhere is the vacancy's formation energy plus that of the O in its new place, in a separate cell with r²SCAN's structure, so the two don't interact. An O that is added at the interface often takes another's site and pushes that one along it or into the oxide, so its energy depends on this model's structure.", "the_site_in_the_clean_stack_in_r²SCAN": [{"atom": "O302", "bonds_angstrom": ["Al 1.81", "Al 1.82", "Al 1.86"], "bader_charge": -1.73}], "formation_energy_eV": {"HSE06": 5.06, "LAK": 5.45, "r²SCAN": 5.45}, "inferred_charge_state": {"HSE06": "0", "LAK": "0", "r²SCAN": "0"}, "other_charge_states_found_eV_higher": {"LAK": {"+2": 0.77}, "r²SCAN": {"+2": 0.46}}, "moving_its_O_to_the_nearer_interface_eV": {"LAK": 0.05, "r²SCAN": 0.11}, "agreement_of_the_functionals": {"formation_energy": "the same sign in all, with a spread of 0.39 eV, or 7% of its mean size"}, "relaxed_structure": {"HSE06": {"bonds_angstrom": {"Al151": {"O269": 1.78, "O139": 1.86, "O160": 1.87, "Al164": 2.42}, "Al164": {"O233": 1.81, "O244": 1.82, "O295": 1.92, "Al151": 2.42}, "Al275": {"O241": 1.73, "O255": 1.82, "O228": 1.83, "O212": 1.84}}, "distances_across_the_vacancy_angstrom": {"Al151–Al164": {"now": 2.42, "clean": 2.74}, "Al151–Al275": {"now": 3.83, "clean": 3.07}, "Al164–Al275": {"now": 4.52, "clean": 3.31}}, "new_bonds_between_host_atoms_angstrom": {"N80–Ta110": 2.33, "O228–Al275": 1.83, "O269–Al285": 1.78, "Al293–O295": 2.19}, "broken_bonds_angstrom": {"Al285–O304": 3.09}, "largest_move_of_a_host_atom_angstrom": {"within 5 Å": 1.17, "beyond": 0.29}, "near_atoms_angstrom": {"Al151": [-0.64, -1.2, -0.3], "Al164": [0.97, -0.81, 1.46], "O160": [0.61, -1.97, -1.47], "O255": [2.16, -1.51], "O139": [-1.74, -1.1, -1.8], "O269": [-2.04, -1.99, 0.45], "O244": [1.32, 0.64, 2.5], "O233": [2.45, -1.47, 0.64], "Al275": [0.99, 1.58, -2.38], "O212": [-0.34, 2.57, -1.58], "Al216": [-0.31, -1.24, -2.83], "O295": [-0.11, -2.17, 2.28], "Al201": [2.46, -1.48, -1.33], "Al185": [1.11, 2.31, 1.93], "O241": [0.02, -3.23], "O286": [-0.7, 2.41, 2.16], "O262": [-2.54, 2.17, -0.13], "O228": [1.69, 3.06, -3.19]}}, "r²SCAN": {"bonds_angstrom": {"Al151": {"O269": 1.78, "O139": 1.86, "O160": 1.88, "Al164": 2.42}, "Al164": {"O233": 1.81, "O244": 1.81, "O295": 1.91, "Al151": 2.42}, "Al275": {"O241": 1.74, "O255": 1.82, "O228": 1.83, "O212": 1.84}}, "distances_across_the_vacancy_angstrom": {"Al151–Al164": {"now": 2.42, "clean": 2.73}, "Al151–Al275": {"now": 3.82, "clean": 3.08}, "Al164–Al275": {"now": 4.5, "clean": 3.31}}, "new_bonds_between_host_atoms_angstrom": {"O228–Al275": 1.83, "O269–Al285": 1.78, "Al293–O295": 2.15}, "broken_bonds_angstrom": {"Al285–O304": 3.05}, "largest_move_of_a_host_atom_angstrom": {"within 5 Å": 1.15, "beyond": 0.2}}}, "other_minima_without_the_electronic_search": {"HSE06": [{"eV_higher": 0.5}, {"eV_higher": 0.53}], "r²SCAN": [{"eV_higher": 0.13}, {"eV_higher": 0.34}, {"eV_higher": 0.46}, {"eV_higher": 1.19}]}, "electrons": {"HSE06": {"oxide_edges_nearest_the_defect_in_the_clean_stack_eV": {"valence": -4.7}, "those_edges_as_the_layer_of_defects_shifts_them_eV": {"valence": -4.8, "conduction": 0.64}, "peaks_that_it_adds_in_that_gap": [{"eV": -3.0, "state": "filled", "states_on_the_near_atoms": 1.8, "mostly_on": ["Al151", "Al164"]}], "bader_electrons_gained_by_the_electrode": 0.06, "bader_charges": {"Al151": 2.08, "Al164": 2.33, "Al275": 2.57}, "their_changes_from_the_clean_stack": {"Al151": -0.47, "Al164": -0.24, "Al275": -0.01}, "spin_on_the_near_atoms_muB": 0.0, "shift_of_the_oxide's_bands_eV_by_distance_from_that_interface": {"4 Å": -0.11, "7 Å": -0.04, "10 Å": 0.02, "12 Å": 0.03, "14 Å": 0.02}}, "LAK": {"oxide_edges_nearest_the_defect_in_the_clean_stack_eV": {"valence": -4.05}, "those_edges_as_the_layer_of_defects_shifts_them_eV": {"valence": -4.1, "conduction": 0.38}, "peaks_that_it_adds_in_that_gap": [{"eV": -2.79, "state": "filled", "states_on_the_near_atoms": 1.8, "mostly_on": ["Al151", "Al164"]}], "bader_electrons_gained_by_the_electrode": 0.04, "bader_charges": {"Al151": 2.14, "Al164": 2.38, "Al275": 2.58}, "their_changes_from_the_clean_stack": {"Al164": -0.21, "Al275": -0.01}, "spin_on_the_near_atoms_muB": 0.0, "shift_of_the_oxide's_bands_eV_by_distance_from_that_interface": {"4 Å": -0.04, "7 Å": 0.01, "10 Å": 0.05, "12 Å": 0.06, "14 Å": 0.04}}, "r²SCAN": {"oxide_edges_nearest_the_defect_in_the_clean_stack_eV": {"valence": -3.89}, "those_edges_as_the_layer_of_defects_shifts_them_eV": {"valence": -3.93}, "peaks_that_it_adds_in_that_gap": [{"eV": -2.57, "state": "filled", "states_on_the_near_atoms": 1.8, "mostly_on": ["Al151", "Al164"]}], "bader_electrons_gained_by_the_electrode": 0.05, "bader_charges": {"Al151": 2.1, "Al164": 2.35, "Al275": 2.58}, "their_changes_from_the_clean_stack": {"Al151": -0.46, "Al164": -0.23, "Al275": -0.01}, "spin_on_the_near_atoms_muB": 0.0, "shift_of_the_oxide's_bands_eV_by_distance_from_that_interface": {"4 Å": -0.05, "7 Å": 0.01, "10 Å": 0.05, "12 Å": 0.06, "14 Å": 0.04}}}, "run_times": ["search of the defect's forms with the learned potential PET-MAD, 3 runs (314 to 316 atoms): 537 to 806 s each on 16 vCPUs (AMD EPYC, Intel Xeon).", "relaxation with r²SCAN, 19 runs (315 to 316 atoms): 122 to 2,348 s each on 16 vCPUs (AMD EPYC, AMD EPYC 9755, AMD EPYC 9R45, Intel Xeon, Intel Xeon 6975P-C).", "single point with r²SCAN, 4 runs (315 to 316 atoms): 349 to 3,450 s each on 32 vCPUs (AMD EPYC, Intel Xeon).", "relaxation with r²SCAN, 9 runs (314 atoms): 470 to 1,319 s each on 32 vCPUs (AMD EPYC, Intel Xeon).", "relaxations with a learned potential, and not DFT, 3 runs (314 to 316 atoms): 14 to 17 s each on one shared H100.", "single point with r²SCAN, 6 runs (314 to 316 atoms): 20 to 56 s each on one H100.", "single point with HSE06, 2 runs (315 atoms): 201 to 207 s each on one H200.", "relaxation with HSE06 (315 atoms): 94 s on one H200.", "relaxation with HSE06, 5 runs (314 to 315 atoms): 45 to 110 s each on one H100.", "single point with HSE06, 3 runs (314 to 316 atoms): 210 to 342 s each on one H100.", "single point with LAK (315 atoms): 772 s on 32 vCPUs (AMD EPYC).", "single point with LAK, 5 runs (314 to 316 atoms): 65 to 109 s each on one H100.", "survey of an interstitial's places with the learned potential PET-MAD, 2 runs (316 atoms): 171 to 207 s each on 16 vCPUs (AMD EPYC, Intel Xeon).", "single point with PBEsol (315 atoms): 414 s on 32 vCPUs (AMD EPYC).", "single point with PBEsol, 2 runs (316 atoms): 35 to 36 s each on one H100.", "relaxation with r²SCAN, 2 runs (315 atoms): 25 to 28 s each on one H100."]}